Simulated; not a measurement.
{"formula": "SrAl2O4", "space_group": "Pnma", "property": "band gap", "method": {"name": "HSE06, without phonons or spin–orbit coupling, but for the values that name the coupling", "program": "dft"}, "caution": "The crystal's structure or ground state is in some doubt; see the notes after the results.", "values": {"band_gap_eV": 6.25, "gap_type": "direct", "valence_top_at": "Γ", "conduction_bottom_at": "Γ", "least_direct_gap_eV": 6.25, "band_gap_with_spin_orbit_eV": 6.25}, "measured": ["Measured on SrAl2O4 (P21): band gap 6.5 eV.", "Measured on SrAl2O4 (P21): optical gap 6.5 eV (onset of fundamental absorption in VUV spectra)."], "structure": {"cell": {"a": 9.231, "b": 2.906, "c": 10.6}, "sites": [["Sr", "4c", 0.243, 0.25, 0.1575], ["Al", "4c", 0.0635, 0.25, 0.3936], ["Al", "4c", 0.0783, 0.25, 0.8989], ["O", "4c", 0.0692, 0.25, 0.5726], ["O", "4c", 0.2989, 0.25, 0.8569], ["O", "4c", 0.3902, 0.25, 0.5147], ["O", "4c", 0.4743, 0.25, 0.2863]], "relaxed_in": "r²SCAN", "starting_structure": "a guess, made by putting other elements into a known structure and scaling its cell"}, "ground_state": {"method": "r²SCAN", "program": "dft", "energy_above_hull_meV_per_atom": 162, "band_gap_eV": 5.18, "magnetic_order": "none"}, "notes_on_the_results": {"notes": ["Spin–orbit coupling doesn't change the gap in r²SCAN on this structure, and so is taken not to change HSE06's.", "The remaining notes are on the crystal's structure and ground state.", "The crystal lies 162 meV per atom above another structure of this formula, a measured one (COD 2002284) in space group P2_1."], "on_the_method": {"known_error": "In our tests on 19 crystals other than halides to which it gave over 6 eV, HSE06 missed the measured gap, mostly an edge of absorption, by 0.65 eV on average, and was usually too narrow."}}, "run_times": {"this_property": ["HSE06 single point with band energies (28 atoms, 24 k-points, bands at 2 k-points): 32 s on 16 vCPUs (Intel Xeon).", "r²SCAN+SOC single point with band energies (28 atoms, 40 k-points, with a search for the band edges over many further k-points): 18 s on 16 vCPUs (Intel Xeon).", "Together these used 13 vCPU-minutes.", "Of these, the runs added for a study of the band edges with spin–orbit coupling (methods run: r²SCAN+SOC) used 4.8 vCPU-minutes.", "A calculation may also rest on runs that weren't added for it."]}}